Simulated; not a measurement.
{"series": "Ions by the loss of NH2 from MCl(NH2)3, in the gas", "what_changes": "the central atom, M", "about": "These values are gathered from the members' own records, and the series may have further members that aren't given here. A pair of members is compared in the methods that have both. The methods disagree on it if two put it in opposite orders, each by more than any stated margin, and it's otherwise too close to tell if one is within that margin. Signs are counted likewise. A percentage is null where the mean size is within the margin. Agreement between methods doesn't show that they're right.", "quantities": [{"quantity": "the threshold at 0 K of dissociative attachment, with the electron on what is lost, in eV", "methods_and_checks": ["A threshold is the least energy that an electron has to bring for the parts at rest, with no barrier or resonance calculated, and a negative one means that the step gives out energy. Single points in PySCF, in a triple-zeta basis with diffuse functions (quadruple zeta for CCSD(T)), on ωB97X-D3(BJ) structures, with a shared spin–orbit shift and, unless the value is vertical, zero-point energy. A member may never have been made. Each ion has the lowest form that any start reached. Other isomers weren't searched for, and may lie lower. Thresholds of attachment aren't checked against measurements."], "members": [{"member": "e⁻ + TiCl(NH2)3 → TiCl(NH2)2 + NH2⁻", "ωB97M-V": 2.75, "PBE0-D3(BJ)": 2.91, "r²SCAN-D4": 3.08, "B2GP-PLYP-D3(BJ)": 3.01, "CCSD(T)": 3.01}, {"member": "e⁻ + ZrCl(NH2)3 → ZrCl(NH2)2 + NH2⁻", "ωB97M-V": 3.59, "PBE0-D3(BJ)": 3.59, "r²SCAN-D4": 3.53, "B2GP-PLYP-D3(BJ)": 3.63, "CCSD(T)": 3.55}, {"member": "e⁻ + HfCl(NH2)3 → HfCl(NH2)2 + NH2⁻", "ωB97M-V": 3.98, "PBE0-D3(BJ)": 3.94, "r²SCAN-D4": 3.89, "B2GP-PLYP-D3(BJ)": 3.99, "CCSD(T)": 3.87}, {"member": "e⁻ + SiCl(NH2)3 → SiCl(NH2)2 + NH2⁻", "ωB97M-V": 4.17, "PBE0-D3(BJ)": 4.02, "r²SCAN-D4": 3.91, "B2GP-PLYP-D3(BJ)": 4.06, "CCSD(T)": 4.07}, {"member": "e⁻ + GeCl(NH2)3 → GeCl(NH2)2 + NH2⁻", "ωB97M-V": 3.02, "PBE0-D3(BJ)": 3.02, "r²SCAN-D4": 2.88, "B2GP-PLYP-D3(BJ)": 3.04, "CCSD(T)": 3.06}, {"member": "e⁻ + SnCl(NH2)3 → SnCl(NH2)2 + NH2⁻", "ωB97M-V": 2.43, "PBE0-D3(BJ)": 2.4, "r²SCAN-D4": 2.24, "B2GP-PLYP-D3(BJ)": 2.4, "CCSD(T)": 2.44}], "agreement": {"margin": 0.05, "all methods": {"on_each_member's_sign": {"agree": 6, "disagree": 0}, "on_each_pair's_order": {"agree": 13, "disagree": 1, "too_close_to_tell": 1}}, "PBE0-D3(BJ) against ωB97M-V": {"on_each_member's_sign": {"agree": 6, "disagree": 0}, "on_each_pair's_order": {"agree": 15, "disagree": 0}, "mean_difference": -0.01, "mean_absolute_difference_as_percent_of_the_mean_size": 1.9, "mean_absolute_difference_in_changes_between_members_as_percent_of_their_mean_size": 13.1}, "r²SCAN-D4 against ωB97M-V": {"on_each_member's_sign": {"agree": 6, "disagree": 0}, "on_each_pair's_order": {"agree": 13, "disagree": 1, "too_close_to_tell": 1}, "mean_difference": -0.0683, "mean_absolute_difference_as_percent_of_the_mean_size": 5.4, "mean_absolute_difference_in_changes_between_members_as_percent_of_their_mean_size": 26.2}, "B2GP-PLYP-D3(BJ) against ωB97M-V": {"on_each_member's_sign": {"agree": 6, "disagree": 0}, "on_each_pair's_order": {"agree": 14, "disagree": 0, "too_close_to_tell": 1}, "mean_difference": 0.0317, "mean_absolute_difference_as_percent_of_the_mean_size": 2.4, "mean_absolute_difference_in_changes_between_members_as_percent_of_their_mean_size": 16.0}, "CCSD(T) against ωB97M-V": {"on_each_member's_sign": {"agree": 6, "disagree": 0}, "on_each_pair's_order": {"agree": 14, "disagree": 0, "too_close_to_tell": 1}, "mean_difference": 0.01, "mean_absolute_difference_as_percent_of_the_mean_size": 2.8, "mean_absolute_difference_in_changes_between_members_as_percent_of_their_mean_size": 17.9}}}, {"quantity": "the threshold at 0 K of dissociative ionisation, in eV", "methods_and_checks": ["A threshold is the least energy that an electron has to bring for the parts at rest, with no barrier or resonance calculated, and a negative one means that the step gives out energy. Single points in PySCF, in a triple-zeta basis with diffuse functions (quadruple zeta for CCSD(T)), on ωB97X-D3(BJ) structures, with a shared spin–orbit shift and, unless the value is vertical, zero-point energy. A member may never have been made. Each ion has the lowest form that any start reached. Other isomers weren't searched for, and may lie lower. The check that follows covers only the members that are marked as within it. On 16 measured thresholds of dissociative ionisation (of halomethanes, three hydrides and three carbonyls), ωB97M-V is off by a mean of 0.25 eV (2.1%), which passes the limit of 3% that was set beforehand, as do its trends."], "members": [{"member": "e⁻ + TiCl(NH2)3 → TiCl(NH2)2⁺ + NH2 + 2 e⁻", "ωB97M-V": 10.79, "PBE0-D3(BJ)": 10.68, "r²SCAN-D4": 10.62, "B2GP-PLYP-D3(BJ)": 10.74, "CCSD(T)": 10.91}, {"member": "e⁻ + ZrCl(NH2)3 → ZrCl(NH2)2⁺ + NH2 + 2 e⁻", "ωB97M-V": 10.69, "PBE0-D3(BJ)": 10.54, "r²SCAN-D4": 10.47, "B2GP-PLYP-D3(BJ)": 10.69, "CCSD(T)": 10.75}, {"member": "e⁻ + HfCl(NH2)3 → HfCl(NH2)2⁺ + NH2 + 2 e⁻", "ωB97M-V": 11.07, "PBE0-D3(BJ)": 10.91, "r²SCAN-D4": 10.89, "B2GP-PLYP-D3(BJ)": 11.06, "CCSD(T)": 11.07}, {"member": "e⁻ + SiCl(NH2)3 → SiCl(NH2)2⁺ + NH2 + 2 e⁻", "ωB97M-V": 10.89, "PBE0-D3(BJ)": 10.82, "r²SCAN-D4": 10.74, "B2GP-PLYP-D3(BJ)": 10.84, "CCSD(T)": 10.96}, {"member": "e⁻ + GeCl(NH2)3 → GeCl(NH2)2⁺ + NH2 + 2 e⁻", "ωB97M-V": 10.51, "PBE0-D3(BJ)": 10.43, "r²SCAN-D4": 10.38, "B2GP-PLYP-D3(BJ)": 10.48, "CCSD(T)": 10.57}, {"member": "e⁻ + SnCl(NH2)3 → SnCl(NH2)2⁺ + NH2 + 2 e⁻", "ωB97M-V": 10.37, "PBE0-D3(BJ)": 10.26, "r²SCAN-D4": 10.24, "B2GP-PLYP-D3(BJ)": 10.33, "CCSD(T)": 10.44}], "agreement": {"margin": 0.05, "all methods": {"on_each_member's_sign": {"agree": 6, "disagree": 0}, "on_each_pair's_order": {"agree": 13, "disagree": 0, "too_close_to_tell": 2}}, "PBE0-D3(BJ) against ωB97M-V": {"on_each_member's_sign": {"agree": 6, "disagree": 0}, "on_each_pair's_order": {"agree": 15, "disagree": 0}, "mean_difference": -0.113, "mean_absolute_difference_as_percent_of_the_mean_size": 1.1, "mean_absolute_difference_in_changes_between_members_as_percent_of_their_mean_size": 13.9}, "r²SCAN-D4 against ωB97M-V": {"on_each_member's_sign": {"agree": 6, "disagree": 0}, "on_each_pair's_order": {"agree": 15, "disagree": 0}, "mean_difference": -0.163, "mean_absolute_difference_as_percent_of_the_mean_size": 1.5, "mean_absolute_difference_in_changes_between_members_as_percent_of_their_mean_size": 13.1}, "B2GP-PLYP-D3(BJ) against ωB97M-V": {"on_each_member's_sign": {"agree": 6, "disagree": 0}, "on_each_pair's_order": {"agree": 14, "disagree": 0, "too_close_to_tell": 1}, "mean_difference": -0.03, "mean_absolute_difference_as_percent_of_the_mean_size": 0.3, "mean_absolute_difference_in_changes_between_members_as_percent_of_their_mean_size": 8.0}, "CCSD(T) against ωB97M-V": {"on_each_member's_sign": {"agree": 6, "disagree": 0}, "on_each_pair's_order": {"agree": 14, "disagree": 0, "too_close_to_tell": 1}, "mean_difference": 0.0633, "mean_absolute_difference_as_percent_of_the_mean_size": 0.6, "mean_absolute_difference_in_changes_between_members_as_percent_of_their_mean_size": 13.5}}}, {"quantity": "the threshold at 0 K of dissociative attachment, with the electron on what remains, in eV", "methods_and_checks": ["A threshold is the least energy that an electron has to bring for the parts at rest, with no barrier or resonance calculated, and a negative one means that the step gives out energy. Single points in PySCF, in a triple-zeta basis with diffuse functions (quadruple zeta for CCSD(T)), on ωB97X-D3(BJ) structures, with a shared spin–orbit shift and, unless the value is vertical, zero-point energy. A member may never have been made. Each ion has the lowest form that any start reached. Other isomers weren't searched for, and may lie lower. Thresholds of attachment aren't checked against measurements."], "members": [{"member": "e⁻ + TiCl(NH2)3 → TiCl(NH2)2⁻ + NH2", "note": "ωB97M-V is 0.40 eV from CCSD(T) for this value, so the main value is unsure. CCSD(T) is unsure, since its triples move it by 0.67 eV for this value. Its own record has more doubts.", "ωB97M-V": 2.85, "PBE0-D3(BJ)": 2.93, "r²SCAN-D4": 3.21, "B2GP-PLYP-D3(BJ)": 3.18, "CCSD(T)": 3.25}, {"member": "e⁻ + ZrCl(NH2)3 → ZrCl(NH2)2⁻ + NH2", "ωB97M-V": 3.79, "PBE0-D3(BJ)": 3.78, "r²SCAN-D4": 3.76, "B2GP-PLYP-D3(BJ)": 3.75, "CCSD(T)": 3.63}, {"member": "e⁻ + HfCl(NH2)3 → HfCl(NH2)2⁻ + NH2", "ωB97M-V": 4.11, "PBE0-D3(BJ)": 4.01, "r²SCAN-D4": 4.03, "B2GP-PLYP-D3(BJ)": 4.0, "CCSD(T)": 3.85}, {"member": "e⁻ + SiCl(NH2)3 → SiCl(NH2)2⁻ + NH2", "ωB97M-V": 3.17, "PBE0-D3(BJ)": 3.14, "r²SCAN-D4": 3.11, "B2GP-PLYP-D3(BJ)": 3.23, "CCSD(T)": 3.2}, {"member": "e⁻ + GeCl(NH2)3 → GeCl(NH2)2⁻ + NH2", "ωB97M-V": 1.2, "PBE0-D3(BJ)": 1.25, "r²SCAN-D4": 1.11, "B2GP-PLYP-D3(BJ)": 1.29, "CCSD(T)": 1.31}, {"member": "e⁻ + SnCl(NH2)3 → SnCl(NH2)2⁻ + NH2", "ωB97M-V": 0.32, "PBE0-D3(BJ)": 0.31, "r²SCAN-D4": 0.18, "B2GP-PLYP-D3(BJ)": 0.27, "CCSD(T)": 0.34}], "agreement": {"margin": 0.05, "all methods": {"on_each_member's_sign": {"agree": 6, "disagree": 0}, "on_each_pair's_order": {"agree": 14, "disagree": 1}}, "PBE0-D3(BJ) against ωB97M-V": {"on_each_member's_sign": {"agree": 6, "disagree": 0}, "on_each_pair's_order": {"agree": 15, "disagree": 0}, "mean_difference": -0.00333, "mean_absolute_difference_as_percent_of_the_mean_size": 1.8, "mean_absolute_difference_in_changes_between_members_as_percent_of_their_mean_size": 4.2}, "r²SCAN-D4 against ωB97M-V": {"on_each_member's_sign": {"agree": 6, "disagree": 0}, "on_each_pair's_order": {"agree": 14, "disagree": 1}, "mean_difference": -0.00667, "mean_absolute_difference_as_percent_of_the_mean_size": 4.9, "mean_absolute_difference_in_changes_between_members_as_percent_of_their_mean_size": 10.0}, "B2GP-PLYP-D3(BJ) against ωB97M-V": {"on_each_member's_sign": {"agree": 6, "disagree": 0}, "on_each_pair's_order": {"agree": 14, "disagree": 0, "too_close_to_tell": 1}, "mean_difference": 0.0467, "mean_absolute_difference_as_percent_of_the_mean_size": 4.4, "mean_absolute_difference_in_changes_between_members_as_percent_of_their_mean_size": 10.1}, "CCSD(T) against ωB97M-V": {"on_each_member's_sign": {"agree": 6, "disagree": 0}, "on_each_pair's_order": {"agree": 14, "disagree": 0, "too_close_to_tell": 1}, "mean_difference": 0.0233, "mean_absolute_difference_as_percent_of_the_mean_size": 6.3, "mean_absolute_difference_in_changes_between_members_as_percent_of_their_mean_size": 15.2}}}]}